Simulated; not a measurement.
{"formula": "LaAu10Zn2", "space_group": "Fmmm", "property": "Mössbauer parameters", "of": {"nucleus": "197Au"}, "method": {"name": "r²SCAN", "program": "dft", "known_error": "Those of linear gold(I) were 11 to 38% too small, and those of square-planar gold(III) up to 1.9 mm/s off, most of all where the measured one is near zero."}, "notes": ["Spin–orbit coupling is left out, which can move the gradients at and beside Au. In our tests it moved some heavy elements' by next to nothing, and Bi's in Bi₂Se₃ by over half.", "Where the asymmetry is near 1, the signs and Vzz's axis say little."], "structure": {"cell": {"a": 5.489, "b": 13.005, "c": 13.58}, "sites": [["La", "4a", 0, 0, 0], ["Au", "8e", 0.25, 0.25, 0], ["Au", "16m", 0, 0.1068, 0.3857], ["Au", "16m", 0, 0.1639, 0.1754], ["Zn", "8d", 0.25, 0, 0.25]], "relaxed_in": "r²SCAN", "starting_structure": "a calculated one from the Alexandria database"}, "values": {"sites": {"Au1": {"isomer_shift_mm_per_s": null, "quadrupole_splitting_mm_per_s": -2.28, "Vzz_1e21_V_per_m2": -19.3, "asymmetry": 0.84, "Vzz_axis": "at 24° to its shortest bond (to Au)"}, "Au2": {"isomer_shift_mm_per_s": null, "quadrupole_splitting_mm_per_s": -1.79, "Vzz_1e21_V_per_m2": -16.8, "asymmetry": 0.15, "Vzz_axis": "at 36° to its shortest bond (to Zn)"}, "Au3": {"isomer_shift_mm_per_s": null, "quadrupole_splitting_mm_per_s": 1.66, "Vzz_1e21_V_per_m2": 15.1, "asymmetry": 0.5, "Vzz_axis": "towards a neighbouring Au"}}}, "ground_state": {"method": "r²SCAN", "program": "dft", "energy_above_hull_meV_per_atom": 21, "magnetic_order": "none"}, "notes_on_the_results": {"notes": ["The parameters are for atoms at rest. Velocities are for the γ ray of 77.3 keV. The splitting has the sign of eQVzz, for the ground level's tabulated quadrupole moment Q of +547 mb (Stone, IAEA, INDC(NDS)-0833, 2021). A site's number counts its element's sites in the structure's order.", "At Au1 the isomer shift comes out as +0.65 mm/s.", "At Au2 the isomer shift comes out as +1.36 mm/s.", "At Au3 the isomer shift comes out as +1.67 mm/s.", "By Löwdin's projections in the DFT code, Au1's d orbitals hold 9.74 electrons, and dxy + dx²−y² − (dxz + dyz)/2 − dz² is +0.02, with z along the axis of Vzz; Au2's d orbitals hold 9.74 electrons, and dxy + dx²−y² − (dxz + dyz)/2 − dz² is +0.02, with z along the axis of Vzz; Au3's d orbitals hold 9.77 electrons, and dxy + dx²−y² − (dxz + dyz)/2 − dz² is +0.03, with z along the axis of Vzz. These counts move charge from anions to cations, so they compare only between sites with like neighbours, and to about 0.03 electron. A positive imbalance makes Vzz more positive, but uneven p orbitals, which aren't counted, often outweigh it.", "The isomer shift is against a source in Pt, from the density at the nucleus by a straight line that is fitted to the measured shifts of 12 sites. It misses those by nearly a fifth of their range, so the shift isn't given as a value."]}, "run_times": {"this_property": ["r²SCAN single point with electric field gradients (13 atoms, 864 k-points): 2.6 min on 4 vCPUs (Intel Xeon).", "r²SCAN single point with electric field gradients on a coarser k-mesh as a check (13 atoms, 384 k-points): 1.9 min on 4 vCPUs (Intel Xeon).", "r²SCAN single point (13 atoms, 384 k-points): 19 s on 16 vCPUs (AMD EPYC).", "Together these used 23 vCPU-minutes."]}}